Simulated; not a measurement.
{"formula": "Bi2CoO6", "space_group": "P4_2/mnm", "property": "magnetic ground state among collinear orders", "method": {"name": "r²SCAN+U (U = 2.3 eV on Co)", "program": "dft", "known_error": "On oxides and halides with a U in our tests, it told rightly whether a magnet has a net moment or is an antiferromagnet in 158 of 184, missed measured ordered moments by 0.3 μB on average, and gave an order to 10 of 11 that really have none. Its competing phases and elements may have used any of our builds. Put on one zero, their energies agreed within 0.13 meV per atom in nine of ten, but about one magnetic run in fifty ended in another state."}, "notes": ["The moments are spins alone, and a site's is that within a sphere whose radius is about 0.4 of its atom's shortest bond.", "The values with spin–orbit coupling rest on a further run, with no atom moved and the spins started along c. All the others leave it out."], "caution": "Some of these results are doubtful; see the notes after them.", "values": {"magnetic_order": "antiferromagnetic", "kind_of_order_is_decided_in_this_method": true, "net_moment_μB_per_formula_unit": 0.0, "site_moments_μB": {"Co": [2.61, -2.61]}, "with_spin_orbit": {"sizes_of_spin_moments_μB": {"Co": 2.6}}, "without_it_on_the_same_k_points": {"sizes_of_spin_moments_μB": {"Co": 2.61}}, "list_of_orders": [{"order": "the ground state's order (spins opposed in half of the Co–Co pairs at 4.83 Å and half at 5.99 Å)", "energy_meV_per_magnetic_atom": -8.5}, {"order": "spins opposed in all of the Co–Co pairs at 4.83 Å and half at 5.99 Å", "energy_meV_per_magnetic_atom": -0.1}, {"order": "parallel spins", "energy_meV_per_magnetic_atom": 0}, {"order": "spins opposed in none of the Co–Co pairs at 4.83 Å and half at 5.99 Å", "energy_meV_per_magnetic_atom": 4.0}]}, "structure": {"cell": {"a": 4.829, "c": 9.834}, "sites": [["Bi", "4e", 0, 0, 0.3333], ["Co", "2a", 0, 0, 0], ["O", "4f", 0.3002, 0.3002, 0], ["O", "8j", 0.3093, 0.3093, 0.3358]], "relaxed_in": "r²SCAN+U (U = 2.3 eV on Co)", "starting_structure": "a calculated one from the Alexandria database"}, "ground_state": {"method": "r²SCAN+U", "program": "dft", "energy_above_hull_meV_per_atom": 44}, "notes_on_the_results": {"notes": ["By their coarse meshes of k-points, the list's energies can be several meV off.", "Spins are opposed in half of the Co–Co pairs at 4.83 Å and in half at 5.99 Å. The spins form (100) layers 2.4 Å apart, two up and two down.", "This is the lowest state found from six collinear starts. The list's distances and energies, per Co, are from rougher runs with fewer k-points, on the structure relaxed from parallel spins. With the full k-points, and relaxed only where that promised a gain, this state lies 8.2 meV per Co below parallel spins. Relaxing this order promised next to no gain, so its structure is the one to which the parallel start relaxed. The list leaves out further states, from +8.8 up.", "The electrons with a U may settle in several states, and this is the lowest that a search found in this cell.", "The crystal comes out as a metal with its U, which suits insulators: a U favours moments, and an order of charges or orbitals that would open a gap can be missed."]}}